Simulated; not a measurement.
{"formula": "In2PoSe2", "space_group": "I4_1md", "property": "refractive index and optical absorption", "method": {"name": "r²SCAN+rVV10 by independent particles, moved to HSE06's gap, without excitons, local fields, phonons or spin–orbit coupling", "program": "dft", "known_error": "In our tests on 54 crystals with direct gaps over 1.2 eV, it missed the refractive index measured below the gap by 3% on average, while Abbe numbers were about a quarter too high, and absorption near the edge was often only half the measured."}, "notes": ["If p, d or f levels of Po form a band edge, spin–orbit coupling mixes them, which can shrink the spread between polarisations.", "The onsets share the error of HSE06's gap. We have no test against measurement on compounds of Po or At, and in our tests on 56 of Tl, Pb or Bi, HSE06 without spin–orbit coupling missed the measured gap by 0.5 eV on average, and was usually too wide.", "The remaining notes are on the crystal's structure and ground state.", "Nearly all the compounds of Po from which the hull is built are copies of like elements' compounds, so a missing competing phase is likelier than usual.", "Without spin–orbit coupling, the gap in r²SCAN+rVV10 of a compound of Pb, Bi or Po can be far wider than the real one, as it is in PbTe and Bi₂Te₃.", "With spin–orbit coupling a gap in r²SCAN+rVV10 is usually too narrow, so it needn't be nearer the real one than the gap without."], "caution": "Some of these results are doubtful; see the notes after them.", "values": {"refractive_index_at_long_wavelengths": 2.65, "electronic_permittivity": 7.0, "refractive_index_at_589_nm": 3.0, "refractive_index_at_589_nm_by_polarisation": {"across c": 3.0, "along c": 3.01}, "birefringence_at_long_wavelengths": 0.041, "birefringence_at_589_nm": 0.006, "abbe_number": null, "onset_of_direct_absorption_at_1_per_μm_eV": 1.86, "onset_above_band_gap_eV": 0.04, "onset_of_direct_absorption_at_10_per_μm_eV": 2.66, "direct_absorption_at_589_nm_per_μm": 2.7, "efficiency_of_an_ideal_solar_cell_0.5_μm_thick_by_direct_absorption_percent": 24.4}, "structure": {"cell": {"a": 7.775, "c": 11.278}, "sites": [["In", "8b", 0, 0.2285, 0], ["Po", "4a", 0, 0, 0.5835], ["Se", "8b", 0, 0.2477, 0.2299]], "relaxed_in": "r²SCAN+rVV10", "starting_structure": "a guess, made by putting other elements into another crystal's structure, with its cell estimated from like compounds, by learned potentials and a fit to DFT's volumes"}, "ground_state": {"method": "r²SCAN+rVV10", "program": "dft", "energy_above_hull_meV_per_atom": 1, "magnetic_order": "none"}, "notes_on_the_results": {"notes": ["Every transition is moved up by 0.38 eV, which makes the least direct gap 1.81 eV, as in HSE06. That is also its band gap.", "The transition across r²SCAN+rVV10's least direct gap, at Γ, is allowed: its Kane energy 2|p|²/m is 5.18 eV, as a mean over polarisations (7.8 across c and 0.00 along c). That is summed over the 2 transitions within about 0.03 eV of the lowest.", "Some polarisation reaches 1 per μm at 1.84 eV, and at 2.39 eV all of them do, a spread of 0.55 eV. By axis, it is first reached at 1.84 eV across c and 2.39 eV along c.", "Up to 9 eV, the mean ε₂, smoothed by 0.1 eV, has peaks of 5.2 at 3.4 eV and 14 at 4.4 eV.", "Light of 589 nm lies above the direct gap, so the index there is the real part of a complex one, which we haven't tested and which can change fast with the wavelength. The mean index rises by 0.2656 from 656 to 486 nm, for an Abbe number of 7.6, which doesn't count, since the crystal absorbs at or near those wavelengths.", "Sunlight (AM1.5G) offers 19.3 mA/cm² above the band gap of 1.81 eV, of which a film 500 nm thick on a mirror, with no reflection at its front, absorbs 17.5. With only the radiative loss of a perfect absorber with that gap, a film's efficiency would be 24.4%.", "Spin–orbit coupling, which is left out, narrows the least direct gap by 0.39 eV, and may move the onsets by as much. The absorption at 589 nm could then be much stronger. A solar cell's efficiency could be far from this one."]}, "run_times": {"this_property": ["HSE06 single point with band energies (10 atoms, 75 k-points, bands at 4 k-points): 1.7 min on 16 vCPUs (Intel Xeon).", "r²SCAN+rVV10 single point with independent-particle optics, 2 runs (10 atoms, 75 k-points): 71 s (1 k-point for the optics, 18 empty bands) and 10 min (59 empty bands, k·p interpolation between the k-points) on 4 vCPUs (Intel Xeon).", "Together these used 74 vCPU-minutes."]}}